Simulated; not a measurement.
{"formula": "MgZnTe2", "space_group": "P-4m2", "property": "electronic permittivity and Born charges", "method": {"name": "HSE06 perturbation theory, with the ions held, on the structure from r²SCAN+rVV10", "program": "dft", "known_error": "In our tests of HSE06 on 19 crystals without moments, the electronic permittivity was typically 2% from the measured one, and at worst 35% too low."}, "notes": ["The indices and the reflectance, at normal incidence, hold well below the gap and above the vibrations, and the polarisability is by Clausius and Mossotti's relation. A single permittivity is a mean over directions, and the single index and the reflectance follow from the mean electronic permittivity. The principal indices are listed lowest first, and the birefringence is their spread.", "Tensors have x along a and y in the plane of a and b, and a Born tensor is that of the atom at its site's listed position, with a row for each direction of the field.", "The structure's stability wasn't tested in HSE06.", "The values leave out spin–orbit coupling.", "The remaining notes are on the crystal's structure and ground state.", "The gap in r²SCAN+rVV10 is typically 20 to 30% too narrow, by our tests.", "With spin–orbit coupling a gap in r²SCAN+rVV10 is usually too narrow, so it needn't be nearer the real one than the gap without."], "caution": "The crystal's structure or ground state is in some doubt; see the notes after the results.", "values": {"electronic_permittivity": 6.07, "refractive_index": 2.46, "principal_refractive_indices": [2.448, 2.472, 2.472], "birefringence": 0.024, "reflectance_below_the_gap": 0.179, "electronic_polarisability_Å3_per_formula_unit": 18.4, "electronic_permittivity_tensor": [[6.11, 0, 0], [0, 6.11, 0], [0, 0, 5.99]], "born_charges_e": [{"site": "Mg", "mean": 1.91, "tensor": [[1.76, 0, 0], [0, 1.76, 0], [0, 0, 2.22]]}, {"site": "Zn", "mean": 2.06, "tensor": [[2.2, 0, 0], [0, 2.2, 0], [0, 0, 1.77]]}, {"site": "Te", "mean": -1.98, "tensor": [[-2.19, 0, 0], [0, -1.77, 0], [0, 0, -1.99]]}]}, "structure": {"cell": {"a": 4.409, "c": 6.319}, "sites": [["Mg", "1a", 0, 0, 0], ["Zn", "1c", 0.5, 0.5, 0.5], ["Te", "2g", 0, 0.5, 0.2651]], "relaxed_in": "r²SCAN+rVV10", "starting_structure": "a calculated one, made by putting other elements into a structure from the Materials Project or the Crystallography Open Database and relaxing it with the learned potential PET-OMat"}, "ground_state": {"method": "r²SCAN+rVV10", "program": "dft", "energy_above_hull_meV_per_atom": 21, "magnetic_order": "none"}, "notes_on_the_results": {"notes": ["The remaining notes are on the crystal's structure and ground state.", "Another structure of this formula, one from Alexandria in space group I-42d, lies 6 meV per atom below the crystal."]}, "run_times": {"this_property": ["HSE06 single point (4 atoms, 36 k-points): 7 s on 16 vCPUs (AMD EPYC).", "HSE06 DFPT permittivity and Born charges with their ground state (4 atoms, 36 k-points, 800-point k-mesh for the field's response in a reduced basis, 1,152-point k-mesh for the sum of the electric susceptibility, 18-point k-mesh for the exact exchange in that response): 4.1 min on 32 vCPUs (AMD EPYC).", "Together these used 2.2 vCPU-hours."]}}